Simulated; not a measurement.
{"formula": "Ra2YIrO6", "space_group": "Fm-3m", "property": "plasma frequency and Fermi velocity", "method": {"name": "r²SCAN", "program": "The DFT code and BoltzTraP2 26.3.1", "known_error": "In our tests on 28 metals, its plasma frequencies missed the measured ones by 13% in the median and were mostly too high, most of all in the magnets Fe and FeSn, at 1.7 and 2.6 times the measured."}, "notes": ["BoltzTraP2 interpolated the bands from 816 irreducible k-points. The sums over the Fermi surface are at 300 K, without spin–orbit coupling. The plasma frequency is Drude's, unscreened. All electrons are taken to have one mean free path λ, which isn't calculated. Correlations that make electrons heavier are left out.", "These are the figures of the magnetic order that is given, and can change much with that order.", "The remaining notes are on the crystal's structure and ground state.", "Nearly all the compounds of Ra from which the hull is built are copies of like elements' compounds, so a missing competing phase is likelier than usual.", "Without a U, r²SCAN can turn an insulating oxide or halide with moments into a metal.", "The magnetic orders were compared without spin–orbit coupling, which is strong on Ir, and can change which is lowest.", "r²SCAN can give a metal moments that are too large, or that the real one lacks, and can choose the wrong order."], "caution": "The crystal's structure or ground state is in some doubt; see the notes after the results.", "structure": {"cell": {"a": 8.441}, "sites": [["Ra", "8c", 0.25, 0.25, 0.25], ["Y", "4a", 0, 0, 0], ["Ir", "4b", 0.5, 0.5, 0.5], ["O", "24e", 0.2654, 0, 0]], "relaxed_in": "r²SCAN", "starting_structure": "a guess, made by putting other elements into another crystal's structure, with its cell estimated from like compounds, by learned potentials and a fit to DFT's volumes"}, "values": {"plasma_frequency_eV": 1.5, "rms_fermi_velocity_1e5_m_per_s": 2.02, "resistivity_times_mean_free_path_1e-16_ohm_m2": 48.4, "spin_polarisation_of_current_percent": -100}, "ground_state": {"method": "r²SCAN", "program": "dft", "energy_above_hull_meV_per_atom": 0, "magnetic_order": "ferromagnetic"}, "notes_on_the_results": {"notes": ["The mean plasma frequency is 0.00 eV for the majority spin and 1.50 eV for the minority spin, which add in squares. In these sums the two spins have 0.00 and 0.32 states per eV and atom. With one relaxation time, the current's spin polarisation is 100%, in favour of the minority spin.", "The remaining notes are on the crystal's structure and ground state.", "The Ir ions lie on a symmetry axis and, by a rough count from the net moment, may have their d level partly filled. Uniform strains that split it led to no clearly lower state, but no run started from a Jahn–Teller distortion that alternates from ion to ion. So r²SCAN could have missed a gap that needs such a distortion, or an order of the orbitals or charges.", "By the formula's charges, its Ir has four 5d electrons, and in an octahedron spin–orbit coupling usually leaves such an ion with no moment (J = 0). So the real crystal may well have no moments on Ir, and no order of them. In our tests K₂OsBr₆ and Ba₂YIrO₆ kept their moments even with the coupling, though both are really non-magnetic (Warzanowski et al., doi:10.1103/PhysRevB.108.125120, 2023; and Hammerath et al., arXiv:1707.06027, 2017)."]}, "run_times": {"this_property": ["r²SCAN single point with band energies, 9 runs (10 atoms, 1,024 k-points, spin-polarised): from 15 s (bands at 29 k-points) to 68 s (bands at 816 k-points) on 16 vCPUs (Intel Xeon), summing to 5.2 min.", "BoltzTraP2, band interpolation and Boltzmann transport, 5 runs (10 atoms, 3 bands): from 3 s (29 irreducible k-points) to 11 s (816 irreducible k-points) on 4 vCPUs (Intel Xeon), summing to 25 s.", "Together these used 84 vCPU-minutes."]}}